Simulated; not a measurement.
{"formula": "Na2Li2SrBi2", "space_group": "R-3m", "property": "refractive index and optical absorption", "method": {"name": "r²SCAN+rVV10 by independent particles, moved to HSE06's gap, without excitons, local fields, phonons or spin–orbit coupling", "program": "dft", "known_error": "In our test on PbTe, whose gap spin–orbit coupling nearly closes, this method falsely made it a solar cell of 28% efficiency."}, "notes": ["If p, d or f levels of Bi form a band edge, spin–orbit coupling mixes them, which can shrink the spread between polarisations.", "The onsets share the error of HSE06's gap. In our tests on 56 compounds of Tl, Pb or Bi, HSE06 without spin–orbit coupling missed the measured gap by 0.5 eV on average, and was usually too wide.", "The remaining notes are on the crystal's structure and ground state.", "The ground state's two gaps alone don't show whether spin–orbit coupling has inverted the bands.", "Without spin–orbit coupling, the gap in r²SCAN+rVV10 of a compound of Pb, Bi or Po can be far wider than the real one, as it is in PbTe and Bi₂Te₃.", "With spin–orbit coupling a gap in r²SCAN+rVV10 is usually too narrow, unless the bands are inverted, so it needn't be nearer the real one than the gap without."], "caution": "Some of these results are doubtful; see the notes after them.", "values": {"refractive_index_at_long_wavelengths": 3.08, "electronic_permittivity": 9.49, "refractive_index_at_589_nm": 4.23, "refractive_index_at_589_nm_by_polarisation": {"across c": 4.11, "along c": 4.48}, "birefringence_at_long_wavelengths": 0.108, "birefringence_at_589_nm": 0.369, "abbe_number": null, "onset_of_direct_absorption_at_1_per_μm_eV": 1.07, "onset_above_band_gap_eV": 0.21, "onset_of_direct_absorption_at_10_per_μm_eV": 2.12, "direct_absorption_at_589_nm_per_μm": 9.4, "efficiency_of_an_ideal_solar_cell_0.5_μm_thick_by_direct_absorption_percent": 24.6}, "structure": {"cell": {"a": 4.953, "c": 27.357}, "sites": [["Na", "6c", 0, 0, 0.1357], ["Li", "6c", 0, 0, 0.4124], ["Sr", "3a", 0, 0, 0], ["Bi", "6c", 0, 0, 0.2566]], "relaxed_in": "r²SCAN+rVV10", "starting_structure": "a calculated one from the Alexandria database"}, "ground_state": {"method": "r²SCAN+rVV10", "program": "dft", "energy_above_hull_meV_per_atom": 9, "magnetic_order": "none"}, "notes_on_the_results": {"notes": ["Spin–orbit coupling takes much of HSE06's gap, so this spectrum, which lacks it, may be far from the real one.", "Every transition is moved down by 0.01 eV, which makes the least direct gap 0.87 eV, as in HSE06. That is also its band gap.", "The transition across r²SCAN+rVV10's least direct gap, at Γ, is allowed: its Kane energy 2|p|²/m is 5.19 eV, as a mean over polarisations (7.8 across c and 0.00 along c). That is summed over the 2 transitions within about 0.03 eV of the lowest.", "Some polarisation reaches 1 per μm at 0.96 eV, and at 1.22 eV all of them do, a spread of 0.26 eV. By axis, it is first reached at 0.96 eV across c and 1.22 eV along c.", "Up to 8 eV, the mean ε₂, smoothed by 0.1 eV, has peaks of 15 at 2.4 eV and 14 at 3.1 eV.", "Light of 589 nm lies above the direct gap, so the index there is the real part of a complex one, which we haven't tested and which can change fast with the wavelength. The mean index doesn't rise from 656 nm to 486, where it is 3.76 and 3.35, so it has no Abbe number.", "Sunlight (AM1.5G) offers 52.1 mA/cm² above the band gap of 0.87 eV, of which a film 500 nm thick on a mirror, with no reflection at its front, absorbs 46.2. With only the radiative loss of a perfect absorber with that gap, a film's efficiency would be 24.6%.", "Spin–orbit coupling, which is left out, narrows the least direct gap by 0.60 eV, and may move the onsets by as much. The absorption at 589 nm could then be much stronger. A solar cell's efficiency could be far from this one.", "Spin–orbit coupling may invert these bands, which would make this spectrum's edge false."]}, "run_times": {"this_property": ["HSE06 single point with band energies (7 atoms, 100 k-points, bands at 1 k-point): 11 s on 16 vCPUs (AMD EPYC).", "r²SCAN+rVV10 single point with independent-particle optics (7 atoms, 196 k-points, 73 bands, k·p interpolation between the k-points): 19 s on 4 vCPUs (AMD EPYC).", "r²SCAN+rVV10 single point with independent-particle optics (7 atoms, 196 k-points, 1 k-point for the optics, 17 empty bands): 12 s on 4 vCPUs (AMD EPYC).", "Together these used 5.0 vCPU-minutes."]}}